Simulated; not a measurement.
{"formula": "InGa3As4", "space_group": "P-43m", "property": "core-level binding energy in X-ray photoemission", "of": {"line": "As 3d5/2"}, "method": {"name": "HSE06 without the valence electrons' spin–orbit coupling, with a core electron taken out of one atom in a supercell of 32 atoms, and the valence electrons relaxed (ΔSCF)", "program": "dft", "known_error": "In our tests without moments, this calculation in HSE06 put 15 measured lines of elements past Ti too low by 0.4 to 2.8 eV, so only differences between one element's crystals should be set against measurements."}, "notes": ["The hole leaves the supercell charged. The DFT code adds 0.19 eV for its periodic images, with the electrons' permittivity of 12.0 that it gives in r²SCAN.", "Counted from the valence band's top, an energy tells as much of that top as of the atom's charge, and a spectrum that is counted from the Fermi level would lie higher.", "The energies are the calculation's own, with no measured line to set their scale. In the supercell, the DFT code's search for a lower state of the electrons was off. Satellites, vibrations and surfaces are left out."], "caution": "The crystal's structure or ground state is in some doubt; see the notes after the results.", "structure": {"cell": {"a": 5.757}, "sites": [["In", "1a", 0, 0, 0], ["Ga", "3c", 0, 0.5, 0.5], ["As", "4e", 0.2596, 0.2596, 0.2596]], "relaxed_in": "r²SCAN+rVV10", "starting_structure": "an ordered model of a disordered alloy, made by putting other elements into a structure from the Materials Project or the Crystallography Open Database and relaxing it with the learned potential PET-OMat"}, "values": {"binding_energy_from_the_valence_band_top_eV": 39.99, "counted_from": "the valence band's top"}, "ground_state": {"method": "r²SCAN+rVV10", "program": "dft", "energy_above_hull_meV_per_atom": 20, "magnetic_order": "none"}, "notes_on_the_results": {"notes": ["The same calculation in plain r²SCAN gives 41.08 eV. Part of that difference is the core's own, and alike in all of the element's crystals.", "The remaining notes are on the crystal's structure and ground state.", "At its size, the gap in r²SCAN+rVV10 is typically 20 to 40% too narrow, by our tests, and can be under half the real one."]}, "run_times": {"this_property": ["HSE06 single point (8 atoms, 108 k-points): 24 s on 16 vCPUs (AMD EPYC).", "r²SCAN DFPT permittivity and Born charges with their ground state (8 atoms, 256 k-points, further k-points of its own for the field's response): 20 s on 16 vCPUs (AMD EPYC).", "pydefect, image-charge correction: 3 s on 4 vCPUs (AMD EPYC).", "HSE06 ΔSCF core-level binding energy from a ground state and a spin-polarised core-hole run (32 atoms, 3×3×3 k-mesh): 13 min on 32 vCPUs (AMD EPYC).", "r²SCAN+rVV10 single point (8 atoms, 108 k-points): 6 s on 4 vCPUs (AMD EPYC).", "r²SCAN single point (8 atoms, 108 k-points): 7 s on 4 vCPUs (AMD EPYC).", "r²SCAN ΔSCF core-level binding energy from a ground state and a spin-polarised core-hole run (32 atoms, 3×3×3 k-mesh): 61 s on 16 vCPUs (AMD EPYC).", "Together these used 7.2 vCPU-hours."]}}